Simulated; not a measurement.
{"formula": "MnFe6Ge6", "space_group": "P6/mmm", "property": "magnetic moments under pressure", "method": {"name": "r²SCAN, from cells of slightly less and more volume with the shape and atoms relaxed, at 0 K", "program": "dft", "known_error": "In our tests of r²SCAN on three strongly magnetic metals, the net moment's fall with pressure was within 12% of the measured one in two of them, but three times too small in YFe₂, and in 29 crystals whose d ln m/d ln V was 1 or more, another meta-GGA found no magnetic order in half, and typically differed by a factor of two in the rest."}, "notes": ["The remaining notes are on the crystal's structure and ground state.", "r²SCAN puts the magnetic metals Cr, Fe and Co too low in energy beside many of their compounds, so one that has been made can seem unstable, most of all where that element is among its competing phases.", "r²SCAN can give a metal moments that are too large, or that the real one lacks, and can choose the wrong order."], "structure": {"cell": {"a": 5.012, "c": 8.121}, "sites": [["Mn", "1a", 0, 0, 0], ["Fe", "6i", 0.5, 0, 0.2484], ["Ge", "2c", "1/3", "2/3", 0], ["Ge", "2d", "1/3", "2/3", 0.5], ["Ge", "2e", 0, 0, 0.3383]], "relaxed_in": "r²SCAN", "starting_structure": "a calculated one, made by putting other elements into a structure from the Materials Project or the Crystallography Open Database and relaxing it with the learned potential PET-OMat"}, "values": {"log_moment_slope_with_log_volume": 0.94, "hydrostatic_bulk_modulus_GPa": 124}, "ground_state": {"method": "r²SCAN", "program": "dft", "energy_above_hull_meV_per_atom": 37, "magnetic_order": "ferromagnetic"}, "notes_on_the_results": {"notes": ["With 2% less and more volume (steps of 0.02 in ln V), and the shape and atoms relaxed, in the same magnetic order, the pressure changes by +2.63 and −2.33 GPa, which is a bulk modulus of 124 GPa. Each 1% of volume changes a by 0.33% and c by 0.35%.", "The integral of the spin density's size, which is 1.53 μB per atom, changes by −1.86% when squeezed and by +1.89% when stretched, so d ln m/d ln V is 0.94. The net moment changes by −0.305 and +0.323 μB per formula unit."]}, "run_times": {"this_property": ["r²SCAN relaxation in a fixed cell, 5 runs (13 atoms, 600 k-points, spin-polarised): from 18 s (1 step) to 33 s (3 steps) on 16 vCPUs (AMD EPYC), summing to 2.1 min."]}}